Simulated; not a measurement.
{"material": "Zn₀.₃₁₂₅Cd₀.₆₈₇₅S/GaAs₀.₉₃₇₅Sb₀.₀₆₂₅ on GaAs(110)", "family": "junctions between semiconductors of different families", "design": {"substrate": "GaAs", "face": "110", "first": "Zn0.3125Cd0.6875S", "second": "GaAs0.9375Sb0.0625"}, "junction": "Zn₀.₃₁₂₅Cd₀.₆₈₇₅S/GaAs₀.₉₃₇₅Sb₀.₀₆₂₅ on GaAs(110)", "substrate": "GaAs", "face": "110", "method": "VASP. Each layer is strained to the substrate's lattice and relaxed in r²SCAN+rVV10. Its band edges are HSE06's, plus the shift that spin–orbit coupling gives the valence edge in r²SCAN. A superlattice of the two, relaxed in r²SCAN, lines them up. An alloy's conduction edge is the centre of its lowest unfolded valley. Its valence edge comes from the centre of its cell's three top levels, split again by the standard three-band formula, with its parents' calculated splitting under this strain and the cell's own strength of spin–orbit coupling.", "check_against_measurements": {"summary": "Against 14 measured junctions between families, the barrier for holes missed by 0.38 eV on average and by up to 0.75. Ten have germanium or its tin alloy as one side, six of them from one laboratory, and all ten steps came out too large in size. Only two join a III–V to a II–VI, and both came out about 0.2 eV too small. The other two, with silicon and copper chloride, came out 0.6 eV too small, and silicon-rich layers were left out of these rules after that was seen. Ten were measured on (001), where the offset depends on the interface's make-up, and all were calculated on (110). Barriers for electrons missed by 0.34 on average, their changes were no better than predicting none, and the gaps weren't scored.", "properties": {"barrier for holes": {"bar": "missed, with values 0.38 eV off on average against a bar of 0.34, though its error in a change is 0.17 where predicting no change has 0.49", "least_change_taken_as_resolved": "0.65 eV"}}, "failed": {"barrier for electrons": "an error in a change of 0.34 eV, against a bar of 0.17 and 0.33 for predicting no change"}}, "limits": "The atoms are at rest and the interfaces abrupt. Each layer is taken as coherent and uniform, whether or not it could be grown so. This method's gaps are mostly too small, by up to about 0.3 eV in cubic III–V compounds, 0.5 in cubic II–VI ones and 0.9 in ZnO, so it can close a narrow gap that is really open. Real interfaces between families mix and dope each other, which is left out. Against the centre of the top levels in cells of 256 atoms, in r²SCAN without spin–orbit coupling, an alloy's valence edge was mostly within 0.04 eV, but up to 0.12 too low in alloys of very unlike anions, whose highest, partly localised level lay up to 0.18 above it. The small cell also mixes the valleys, so the conduction edge can lie 0.3 eV above the cell's lowest level, and is then uncertain by about 0.1.", "definition": "A barrier is the step in energy that a carrier meets in passing from the first layer into the second, as the mean of the superlattice's two interfaces. For electrons it is the second layer's conduction edge less the first's, and for holes the first layer's valence edge less the second's.", "barriers_eV": {"HSE06": {"electrons": 0.354, "holes": -1.465}, "HSE06 with spin–orbit coupling": {"electrons": 0.354, "holes": -1.57}}, "alignment_as_calculated": "of type II, with electrons in the first layer and holes in the second, whose edges lie 0.79 eV apart, though its smaller barrier is near enough to zero for the method's error to change the type", "first_layer": {"material": "Zn0.3125Cd0.6875S", "cell": "one special quasirandom structure of 32 atoms", "unstrained_a_by_Vegards_law_A": 5.709, "mean_strain_in_plane_percent": -1.02, "strain_along_growth_axis_percent": 0.89, "mean_tensile_stress_in_plane_GPa": -1.0, "mean_bond_lengths_A": {"Cd–S": 2.52, "Zn–S": 2.348}, "band_gap_eV": {"HSE06": 2.372, "HSE06 with spin–orbit coupling": 2.363}, "HSE06_valleys_above_conduction_edge_eV": {"Γ": [0.0], "L": [1.81, 1.81, 1.67, 1.68], "X": [2.0, 2.01, 1.89], "Δ": [2.12, 2.12, 2.04]}, "splitting_of_top_two_valence_bands_from_its_parents_under_this_strain_eV": 0.031, "small_cells_own_highest_level_above_the_valence_edge_eV": 0.011, "structure_before_relaxing": {"cell_A": [[7.992, 0.0, 0.0], [0.0, 11.302, 0.0], [0.0, 0.0, 8.123]], "symbols": ["Zn", "S", "Cd", "S", "Zn", "S", "Zn", "S", "Cd", "S", "Zn", "S", "Cd", "S", "Cd", "S", "Zn", "S", "Cd", "S", "Cd", "S", "Cd", "S", "Cd", "S", "Cd", "S", "Cd", "S", "Cd", "S"], "positions_A": [[0.0, 0.0, 1.015], [0.0, 1.413, 3.046], [1.998, 2.826, 3.046], [1.998, 4.238, 1.015], [0.0, 0.0, 5.077], [0.0, 1.413, 7.108], [1.998, 2.826, 7.108], [1.998, 4.238, 5.077], [0.0, 5.651, 1.015], [0.0, 7.064, 3.046], [1.998, 8.476, 3.046], [1.998, 9.889, 1.015], [0.0, 5.651, 5.077], [0.0, 7.064, 7.108], [1.998, 8.476, 7.108], [1.998, 9.889, 5.077], [3.996, 0.0, 1.015], [3.996, 1.413, 3.046], [5.994, 2.826, 3.046], [5.994, 4.238, 1.015], [3.996, 0.0, 5.077], [3.996, 1.413, 7.108], [5.994, 2.826, 7.108], [5.994, 4.238, 5.077], [3.996, 5.651, 1.015], [3.996, 7.064, 3.046], [5.994, 8.476, 3.046], [5.994, 9.889, 1.015], [3.996, 5.651, 5.077], [3.996, 7.064, 7.108], [5.994, 8.476, 7.108], [5.994, 9.889, 5.077]]}, "structure_after_relaxing": {"cell_A": [[7.992, 0.0, 0.0], [0.0, 11.302, 0.0], [0.0, 0.0, 8.145]], "symbols": ["Zn", "S", "Cd", "S", "Zn", "S", "Zn", "S", "Cd", "S", "Zn", "S", "Cd", "S", "Cd", "S", "Zn", "S", "Cd", "S", "Cd", "S", "Cd", "S", "Cd", "S", "Cd", "S", "Cd", "S", "Cd", "S"], "positions_A": [[0.042, 0.004, 1.021], [0.01, 1.191, 3.056], [1.971, 2.757, 3.043], [1.982, 4.078, 0.895], [0.048, 0.004, 5.09], [0.128, 1.246, 7.127], [1.973, 2.701, 7.154], [2.001, 4.04, 5.222], [0.045, 5.667, 1.026], [0.119, 7.17, 3.043], [1.974, 8.586, 3.028], [1.998, 9.989, 1.136], [0.053, 5.65, 5.073], [0.006, 7.093, 7.123], [1.983, 8.627, 7.151], [1.888, 9.891, 4.969], [3.956, 0.004, 1.02], [3.997, 1.294, 2.937], [6.032, 2.739, 3.038], [5.993, 4.223, 1.021], [3.951, 0.025, 5.104], [3.878, 1.352, 7.254], [6.028, 2.707, 7.147], [5.992, 4.186, 5.089], [3.937, 5.672, 1.028], [3.867, 7.202, 3.054], [6.004, 8.589, 3.024], [5.994, 10.125, 1.007], [3.944, 5.66, 5.077], [3.991, 7.123, 7.122], [6.01, 8.605, 7.152], [6.106, 10.03, 5.095]]}}, "second_layer": {"material": "GaAs0.9375Sb0.0625", "cell": "one special quasirandom structure of 32 atoms", "unstrained_a_by_Vegards_law_A": 5.68, "mean_strain_in_plane_percent": -0.51, "strain_along_growth_axis_percent": 0.28, "mean_tensile_stress_in_plane_GPa": -0.8, "mean_bond_lengths_A": {"Ga–As": 2.446, "Ga–Sb": 2.57}, "band_gap_eV": {"HSE06": 1.261, "HSE06 with spin–orbit coupling": 1.146}, "HSE06_valleys_above_conduction_edge_eV": {"Γ": [0.0], "L": [0.39, 0.39, 0.31, 0.31], "Δ": [0.65, 0.65, 0.61], "X": [0.7, 0.7, 0.65]}, "splitting_of_top_two_valence_bands_from_its_parents_under_this_strain_eV": 0.039, "small_cells_own_highest_level_above_the_valence_edge_eV": -0.001, "structure_before_relaxing": {"cell_A": [[7.992, 0.0, 0.0], [0.0, 11.302, 0.0], [0.0, 0.0, 8.057]], "symbols": ["Ga", "As", "Ga", "As", "Ga", "As", "Ga", "As", "Ga", "As", "Ga", "As", "Ga", "As", "Ga", "As", "Ga", "As", "Ga", "As", "Ga", "As", "Ga", "As", "Ga", "As", "Ga", "As", "Ga", "As", "Ga", "Sb"], "positions_A": [[0.0, 0.0, 1.007], [0.0, 1.413, 3.022], [1.998, 2.826, 3.022], [1.998, 4.238, 1.007], [0.0, 0.0, 5.036], [0.0, 1.413, 7.05], [1.998, 2.826, 7.05], [1.998, 4.238, 5.036], [0.0, 5.651, 1.007], [0.0, 7.064, 3.022], [1.998, 8.476, 3.022], [1.998, 9.889, 1.007], [0.0, 5.651, 5.036], [0.0, 7.064, 7.05], [1.998, 8.476, 7.05], [1.998, 9.889, 5.036], [3.996, 0.0, 1.007], [3.996, 1.413, 3.022], [5.994, 2.826, 3.022], [5.994, 4.238, 1.007], [3.996, 0.0, 5.036], [3.996, 1.413, 7.05], [5.994, 2.826, 7.05], [5.994, 4.238, 5.036], [3.996, 5.651, 1.007], [3.996, 7.064, 3.022], [5.994, 8.476, 3.022], [5.994, 9.889, 1.007], [3.996, 5.651, 5.036], [3.996, 7.064, 7.05], [5.994, 8.476, 7.05], [5.994, 9.889, 5.036]]}, "structure_after_relaxing": {"cell_A": [[7.992, 0.0, 0.0], [0.0, 11.302, 0.0], [0.0, 0.0, 8.055]], "symbols": ["Ga", "As", "Ga", "As", "Ga", "As", "Ga", "As", "Ga", "As", "Ga", "As", "Ga", "As", "Ga", "As", "Ga", "As", "Ga", "As", "Ga", "As", "Ga", "As", "Ga", "As", "Ga", "As", "Ga", "As", "Ga", "Sb"], "positions_A": [[0.003, 0.001, 1.007], [0.016, 1.436, 3.004], [1.998, 2.853, 3.004], [1.998, 4.237, 1.007], [0.087, 0.082, 5.035], [0.016, 1.436, 7.065], [1.998, 2.853, 7.065], [1.998, 4.235, 5.035], [0.014, 5.63, 1.007], [0.017, 7.035, 3.005], [1.998, 8.481, 3.016], [1.998, 9.887, 1.007], [0.0, 5.65, 5.035], [0.017, 7.035, 7.064], [1.998, 8.481, 7.053], [1.998, 9.888, 5.035], [3.992, 0.001, 1.007], [3.98, 1.436, 3.004], [5.994, 2.831, 3.021], [5.994, 4.234, 1.007], [3.908, 0.082, 5.035], [3.98, 1.436, 7.065], [5.994, 2.831, 7.048], [5.994, 4.236, 5.035], [3.982, 5.63, 1.007], [3.979, 7.035, 3.005], [5.994, 8.401, 2.934], [5.994, 9.883, 1.007], [3.995, 5.65, 5.035], [3.979, 7.035, 7.064], [5.994, 8.401, 7.135], [5.994, 9.886, 5.035]]}}, "superlattice_before_relaxing": {"cell_A": [[7.992, 0.0, 0.0], [0.0, 11.302, 0.0], [0.0, 0.0, 32.401]], "symbols": ["Zn", "S", "Cd", "S", "Zn", "S", "Zn", "S", "Cd", "S", "Zn", "S", "Cd", "S", "Cd", "S", "Zn", "S", "Cd", "S", "Cd", "S", "Cd", "S", "Cd", "S", "Cd", "S", "Cd", "S", "Cd", "S", "Zn", "S", "Cd", "S", "Zn", "S", "Zn", "S", "Cd", "S", "Zn", "S", "Cd", "S", "Cd", "S", "Zn", "S", "Cd", "S", "Cd", "S", "Cd", "S", "Cd", "S", "Cd", "S", "Cd", "S", "Cd", "S", "Ga", "As", "Ga", "As", "Ga", "As", "Ga", "As", "Ga", "As", "Ga", "As", "Ga", "As", "Ga", "As", "Ga", "As", "Ga", "As", "Ga", "As", "Ga", "As", "Ga", "As", "Ga", "As", "Ga", "As", "Ga", "Sb", "Ga", "As", "Ga", "As", "Ga", "As", "Ga", "As", "Ga", "As", "Ga", "As", "Ga", "As", "Ga", "As", "Ga", "As", "Ga", "As", "Ga", "As", "Ga", "As", "Ga", "As", "Ga", "As", "Ga", "As", "Ga", "Sb"], "positions_A": [[0.042, 0.004, 1.021], [0.01, 1.191, 3.056], [1.971, 2.757, 3.043], [1.982, 4.078, 0.895], [0.048, 0.004, 5.09], [0.128, 1.246, 7.127], [1.973, 2.701, 7.154], [2.001, 4.04, 5.222], [0.045, 5.667, 1.026], [0.119, 7.17, 3.043], [1.974, 8.586, 3.028], [1.998, 9.989, 1.136], [0.053, 5.65, 5.073], [0.006, 7.093, 7.123], [1.983, 8.627, 7.151], [1.888, 9.891, 4.969], [3.956, 0.004, 1.02], [3.997, 1.294, 2.937], [6.032, 2.739, 3.038], [5.993, 4.223, 1.021], [3.951, 0.025, 5.104], [3.878, 1.352, 7.254], [6.028, 2.707, 7.147], [5.992, 4.186, 5.089], [3.937, 5.672, 1.028], [3.867, 7.202, 3.054], [6.004, 8.589, 3.024], [5.994, 10.125, 1.007], [3.944, 5.66, 5.077], [3.991, 7.123, 7.122], [6.01, 8.605, 7.152], [6.106, 10.03, 5.095], [0.042, 0.004, 9.166], [0.01, 1.191, 11.201], [1.971, 2.757, 11.188], [1.982, 4.078, 9.04], [0.048, 0.004, 13.235], [0.128, 1.246, 15.273], [1.973, 2.701, 15.299], [2.001, 4.04, 13.367], [0.045, 5.667, 9.171], [0.119, 7.17, 11.189], [1.974, 8.586, 11.174], [1.998, 9.989, 9.281], [0.053, 5.65, 13.219], [0.006, 7.093, 15.269], [1.983, 8.627, 15.296], [1.888, 9.891, 13.114], [3.956, 0.004, 9.165], [3.997, 1.294, 11.083], [6.032, 2.739, 11.183], [5.993, 4.223, 9.166], [3.951, 0.025, 13.25], [3.878, 1.352, 15.399], [6.028, 2.707, 15.292], [5.992, 4.186, 13.234], [3.937, 5.672, 9.173], [3.867, 7.202, 11.199], [6.004, 8.589, 11.17], [5.994, 10.125, 9.152], [3.944, 5.66, 13.222], [3.991, 7.123, 15.267], [6.01, 8.605, 15.298], [6.106, 10.03, 13.241], [0.003, 0.001, 17.297], [0.016, 1.436, 19.294], [1.998, 2.853, 19.294], [1.998, 4.237, 17.297], [0.087, 0.082, 21.325], [0.016, 1.436, 23.356], [1.998, 2.853, 23.356], [1.998, 4.235, 21.325], [0.014, 5.63, 17.297], [0.017, 7.035, 19.296], [1.998, 8.481, 19.307], [1.998, 9.887, 17.297], [0.0, 5.65, 21.325], [0.017, 7.035, 23.354], [1.998, 8.481, 23.343], [1.998, 9.888, 21.325], [3.992, 0.001, 17.297], [3.98, 1.436, 19.294], [5.994, 2.831, 19.312], [5.994, 4.234, 17.297], [3.908, 0.082, 21.325], [3.98, 1.436, 23.356], [5.994, 2.831, 23.339], [5.994, 4.236, 21.325], [3.982, 5.63, 17.297], [3.979, 7.035, 19.296], [5.994, 8.401, 19.225], [5.994, 9.883, 17.297], [3.995, 5.65, 21.325], [3.979, 7.035, 23.354], [5.994, 8.401, 23.426], [5.994, 9.886, 21.325], [0.003, 0.001, 25.353], [0.016, 1.436, 27.35], [1.998, 2.853, 27.35], [1.998, 4.237, 25.353], [0.087, 0.082, 29.38], [0.016, 1.436, 31.411], [1.998, 2.853, 31.411], [1.998, 4.235, 29.381], [0.014, 5.63, 25.353], [0.017, 7.035, 27.351], [1.998, 8.481, 27.362], [1.998, 9.887, 25.353], [0.0, 5.65, 29.381], [0.017, 7.035, 31.41], [1.998, 8.481, 31.399], [1.998, 9.888, 29.38], [3.992, 0.001, 25.353], [3.98, 1.436, 27.35], [5.994, 2.831, 27.367], [5.994, 4.234, 25.353], [3.908, 0.082, 29.38], [3.98, 1.436, 31.411], [5.994, 2.831, 31.394], [5.994, 4.236, 29.38], [3.982, 5.63, 25.353], [3.979, 7.035, 27.351], [5.994, 8.401, 27.28], [5.994, 9.883, 25.353], [3.995, 5.65, 29.38], [3.979, 7.035, 31.41], [5.994, 8.401, 31.481], [5.994, 9.886, 29.38]]}, "superlattice_after_relaxing": {"cell_A": [[7.992, 0.0, 0.0], [0.0, 11.302, 0.0], [0.0, 0.0, 32.401]], "symbols": ["Zn", "S", "Cd", "S", "Zn", "S", "Zn", "S", "Cd", "S", "Zn", "S", "Cd", "S", "Cd", "S", "Zn", "S", "Cd", "S", "Cd", "S", "Cd", "S", "Cd", "S", "Cd", "S", "Cd", "S", "Cd", "S", "Zn", "S", "Cd", "S", "Zn", "S", "Zn", "S", "Cd", "S", "Zn", "S", "Cd", "S", "Cd", "S", "Zn", "S", "Cd", "S", "Cd", "S", "Cd", "S", "Cd", "S", "Cd", "S", "Cd", "S", "Cd", "S", "Ga", "As", "Ga", "As", "Ga", "As", "Ga", "As", "Ga", "As", "Ga", "As", "Ga", "As", "Ga", "As", "Ga", "As", "Ga", "As", "Ga", "As", "Ga", "As", "Ga", "As", "Ga", "As", "Ga", "As", "Ga", "Sb", "Ga", "As", "Ga", "As", "Ga", "As", "Ga", "As", "Ga", "As", "Ga", "As", "Ga", "As", "Ga", "As", "Ga", "As", "Ga", "As", "Ga", "As", "Ga", "As", "Ga", "As", "Ga", "As", "Ga", "As", "Ga", "Sb"], "positions_A": [[0.028, -0.097, 0.97], [-0.0, 0.996, 3.06], [1.975, 2.545, 3.05], [1.998, 4.064, 1.026], [0.041, -0.158, 5.105], [0.124, 1.089, 7.131], [1.973, 2.536, 7.151], [2.0, 3.858, 5.214], [0.025, 5.643, 0.955], [0.116, 7.022, 3.074], [1.971, 8.431, 2.981], [1.996, 9.815, 1.01], [0.05, 5.471, 5.077], [0.009, 6.919, 7.126], [1.982, 8.465, 7.107], [1.886, 9.741, 4.929], [3.967, -0.105, 0.903], [4.002, 1.085, 2.901], [6.027, 2.557, 2.949], [5.993, 4.102, 0.95], [3.95, -0.128, 5.105], [3.88, 1.194, 7.256], [6.027, 2.555, 7.1], [5.989, 4.003, 5.015], [3.969, 5.658, 1.005], [3.872, 7.073, 3.113], [6.009, 8.438, 3.029], [5.994, 9.906, 0.94], [3.943, 5.482, 5.093], [3.985, 6.951, 7.133], [6.008, 8.425, 7.136], [6.102, 9.874, 5.097], [0.037, -0.164, 9.162], [0.008, 1.018, 11.194], [1.973, 2.582, 11.159], [1.977, 3.921, 9.031], [0.039, -0.169, 13.228], [0.118, 1.219, 15.206], [1.969, 2.709, 15.323], [2.0, 3.911, 13.305], [0.037, 5.511, 9.191], [0.12, 7.025, 11.204], [1.974, 8.444, 11.152], [1.997, 9.822, 9.249], [0.052, 5.508, 13.237], [0.004, 6.889, 15.361], [1.984, 8.483, 15.332], [1.887, 9.717, 13.116], [3.957, -0.158, 9.169], [3.995, 1.108, 11.102], [6.027, 2.564, 11.14], [5.988, 4.06, 9.13], [3.951, -0.141, 13.296], [3.895, 1.34, 15.372], [6.046, 2.758, 15.336], [5.995, 4.058, 13.156], [3.932, 5.513, 9.195], [3.864, 7.058, 11.211], [6.002, 8.439, 11.148], [5.992, 9.959, 9.129], [3.947, 5.51, 13.226], [3.992, 6.914, 15.337], [6.008, 8.46, 15.334], [6.103, 9.848, 13.237], [0.023, 0.121, 17.33], [0.019, 1.618, 19.284], [1.997, 3.039, 19.303], [1.989, 4.26, 17.209], [0.082, 0.229, 21.304], [0.015, 1.581, 23.348], [1.997, 3.003, 23.362], [1.997, 4.405, 21.338], [0.035, 5.681, 17.355], [0.025, 7.19, 19.278], [2.0, 8.639, 19.356], [2.006, 10.043, 17.376], [-0.002, 5.818, 21.325], [0.017, 7.201, 23.353], [1.999, 8.641, 23.376], [1.999, 10.045, 21.363], [3.979, 0.138, 17.394], [3.978, 1.626, 19.329], [5.997, 3.006, 19.372], [5.997, 4.358, 17.36], [3.914, 0.23, 21.331], [3.982, 1.586, 23.36], [5.996, 2.982, 23.372], [5.996, 4.401, 21.374], [3.958, 5.678, 17.323], [3.972, 7.18, 19.263], [5.993, 8.56, 19.202], [5.99, 10.085, 17.311], [3.999, 5.815, 21.317], [3.981, 7.199, 23.349], [5.995, 8.567, 23.442], [5.993, 10.024, 21.324], [0.006, 0.158, 25.361], [0.019, 1.605, 27.354], [1.997, 3.025, 27.375], [1.998, 4.393, 25.36], [0.093, 0.258, 29.387], [0.024, 1.481, 31.491], [1.998, 2.889, 31.408], [1.997, 4.38, 29.437], [0.015, 5.786, 25.338], [0.017, 7.175, 27.339], [1.998, 8.622, 27.391], [1.999, 10.04, 25.386], [-0.001, 5.804, 29.373], [0.016, 7.223, 31.348], [2.0, 8.617, 31.362], [2.0, 10.068, 29.386], [3.992, 0.158, 25.36], [3.979, 1.611, 27.34], [5.996, 2.996, 27.392], [5.996, 4.392, 25.375], [3.904, 0.261, 29.359], [3.972, 1.483, 31.451], [5.994, 2.85, 31.372], [5.995, 4.372, 29.43], [3.983, 5.786, 25.34], [3.98, 7.174, 27.346], [5.995, 8.545, 27.299], [5.994, 10.039, 25.374], [3.998, 5.802, 29.384], [3.981, 7.215, 31.369], [5.993, 8.554, 31.432], [5.993, 10.077, 29.369]]}, "run_times": ["r²SCAN+rVV10 relaxation of a strained layer in VASP, 2 runs (32 atoms): 1,523 to 1,578 s each on 16 vCPUs (AMD EPYC).", "r²SCAN and HSE06 levels of a strained layer in VASP, 2 runs (32 atoms): 1,354 to 1,995 s each on 16 vCPUs (AMD EPYC).", "r²SCAN levels of a strained layer, without and with spin–orbit coupling, in VASP, 2 runs (32 atoms): 589 to 657 s each on 16 vCPUs (AMD EPYC, Intel Xeon).", "r²SCAN relaxation of the superlattice in VASP (128 atoms): 4,157 s on 60 vCPUs (AMD EPYC)."]}